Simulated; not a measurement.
{"formula": "Na2InAlF6", "space_group": "R3", "property": "refractive index and optical absorption", "method": {"name": "r²SCAN by independent particles, moved to HSE06's gap, without excitons, local fields, phonons or spin–orbit coupling", "program": "dft", "known_error": "In our tests on 54 crystals with direct gaps over 1.2 eV, it missed the refractive index measured below the gap by 3% on average, while Abbe numbers were about a quarter too high, and absorption near the edge was often only half the measured."}, "notes": ["The onsets rest on HSE06's gap, which is too narrow in such halides, and leave out excitons, which lower a real edge and so take back part of that error. In our tests on five, that gap lay from 1.5 eV under the measured edge of absorption to 0.3 above it.", "Coordinates of k are in the reciprocal axes of the conventional cell.", "The remaining notes are on the crystal's structure and ground state.", "The gap of a halide in r²SCAN is typically 25 to 35% too narrow, by our tests."], "structure": {"cell": {"a": 5.586, "c": 15.927}, "sites": [["Na", "3a", 0, 0, 0], ["Na", "3a", 0, 0, 0.4645], ["In", "3a", 0, 0, 0.2092], ["Al", "3a", 0, 0, 0.663], ["F", "9b", 0.0556, 0.7725, 0.5913], ["F", "9b", 0.082, 0.3751, 0.3884]], "relaxed_in": "r²SCAN", "starting_structure": "a calculated one from the Alexandria database"}, "values": {"refractive_index_at_long_wavelengths": 1.56, "electronic_permittivity": 2.43, "refractive_index_at_589_nm": 1.59, "refractive_index_at_589_nm_by_polarisation": {"across c": 1.58, "along c": 1.6}, "birefringence_at_long_wavelengths": 0.011, "birefringence_at_589_nm": 0.02, "abbe_number": 24, "onset_of_direct_absorption_at_1_per_μm_eV": 4.95, "onset_above_band_gap_eV": 0.27, "onset_of_direct_absorption_at_10_per_μm_eV": 5.13, "direct_absorption_at_589_nm_per_μm": 0, "efficiency_of_an_ideal_solar_cell_0.5_μm_thick_by_direct_absorption_percent": 0.0}, "ground_state": {"method": "r²SCAN", "program": "dft", "energy_above_hull_meV_per_atom": 72, "magnetic_order": "none"}, "notes_on_the_results": {"notes": ["Every transition is moved up by 0.72 eV, which makes the least direct gap 4.95 eV, as in HSE06. The band gap in HSE06 is 4.68 eV, and without phonons nothing is absorbed between the two.", "The transition across r²SCAN's least direct gap, at the zone-boundary point k = (0, 0, 1.5), is allowed: its Kane energy 2|p|²/m is 2.24 eV, as a mean over polarisations (0.00 across c and 6.7 along c).", "Some polarisation reaches 1 per μm at 4.95 eV, and at 5.25 eV all of them do, a spread of 0.31 eV. By axis, it is first reached at 5.25 eV across c and 4.95 eV along c.", "Up to 12 eV, the mean ε₂, smoothed by 0.1 eV, has peaks of 4.4 at 5.6 eV, 3.9 at 6.1 eV, 1.2 at 8.8 eV and 0.93 at 10.2 eV."]}, "run_times": {"this_property": ["HSE06 single point with band energies (10 atoms, 50 k-points, bands at 3 k-points): 17 s on 16 vCPUs (Intel Xeon).", "r²SCAN single point with independent-particle optics (10 atoms, 5×5×5 k-mesh, 70 bands, k·p interpolation between the k-points): 42 s on 4 vCPUs (Intel Xeon).", "r²SCAN single point with independent-particle optics (10 atoms, 5×5×5 k-mesh, 1 k-point for the optics, 19 empty bands): 18 s on 4 vCPUs (Intel Xeon).", "Together these used 8.5 vCPU-minutes."]}}